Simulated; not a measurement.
{"formula": "Y3Ru2Tl", "space_group": "P4/mmm", "property": "plasma frequency and Fermi velocity", "method": {"name": "r²SCAN", "program": "The DFT code and BoltzTraP2 26.3.1", "known_error": "In our tests on 28 metals, its plasma frequencies missed the measured ones by 13% in the median and were mostly too high, most of all in the magnets Fe and FeSn, at 1.7 and 2.6 times the measured."}, "notes": ["BoltzTraP2 interpolated the bands from 385 irreducible k-points. The sums over the Fermi surface are at 300 K, without spin–orbit coupling. The plasma frequency is Drude's, unscreened. All electrons are taken to have one mean free path λ, which isn't calculated. Correlations that make electrons heavier are left out."], "values": {"plasma_frequency_eV": 5.2, "rms_fermi_velocity_1e5_m_per_s": 6.79, "resistivity_times_mean_free_path_1e-16_ohm_m2": 12.9, "lowest_plasma_frequency_eV": 5.13, "highest_plasma_frequency_eV": 5.32, "resistivity_times_mean_free_path_along_best_axis_1e-16_ohm_m2": 12.6, "resistivity_times_mean_free_path_along_worst_axis_1e-16_ohm_m2": 13.1}, "structure": {"cell": {"a": 3.459, "c": 11.109}, "sites": [["Y", "1a", 0, 0, 0], ["Y", "2g", 0, 0, 0.2973], ["Ru", "2h", 0.5, 0.5, 0.1557], ["Tl", "1d", 0.5, 0.5, 0.5]], "relaxed_in": "r²SCAN", "starting_structure": "a calculated one from the Alexandria database"}, "ground_state": {"method": "r²SCAN", "program": "dft", "energy_above_hull_meV_per_atom": 3, "magnetic_order": "none"}, "notes_on_the_results": {"notes": ["The plasma frequency is 5.13 eV in the ab plane and 5.32 along c, with a root mean square of 5.20. On their own k-mesh, these sums have 0.50 states per eV and atom at the Fermi level.", "The resistivity times λ is 13.1 × 10⁻¹⁶ Ω m² in the ab plane and 12.6 along c, with a harmonic mean of 12.9."]}, "run_times": {"this_property": ["r²SCAN single point with band energies, 2 runs (6 atoms, 324 k-points): 13 s (bands at 72 k-points) and 16 s (bands at 162 k-points) on 4 vCPUs (Intel Xeon).", "r²SCAN single point with band energies, 3 runs (6 atoms, 324 k-points): from 8 s (bands at 385 k-points) to 13 s (bands at 320 k-points) on 16 vCPUs (Intel Xeon), summing to 32 s.", "BoltzTraP2, band interpolation and Boltzmann transport, 3 runs (6 atoms, 5 bands): from 9 s (72 irreducible k-points) to 10 s (385 irreducible k-points) on 4 vCPUs (Intel Xeon), summing to 28 s.", "Together these used 12 vCPU-minutes."]}}